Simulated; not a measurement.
{"formula": "LuNbO4", "space_group": "C2/c", "property": "thermal expansion", "method": {"name": "the quasi-harmonic approximation to first order (Grüneisen's relation), by finite displacements in r²SCAN", "program": "The DFT code for the forces and stresses, with our own scripts for the phonons and their sums", "known_error": "In our test of r²SCAN on 31 insulators without moments, mostly simple and all bonded in three dimensions, which left out unsettled results, the mean coefficient near 300 K was typically 9% from the measured one, and nine in ten were within 20%."}, "notes": ["Wavevectors q are in the reciprocal axes of the conventional cell. After ≡ comes the shortest equivalent one.", "The remaining notes are on the crystal's structure and ground state.", "In a wide-gap oxide of Ti, V, Nb, Ta, Mo or W, the gap in r²SCAN is typically 0 to 15% below the measured edge of absorption, by our tests."], "caution": "Some of these results are doubtful; see the notes after them.", "values": {"mean_linear_expansion_at_300_K_1e-6_per_K": null}, "structure": {"cell": {"a": 7.014, "b": 10.833, "c": 5.054, "beta": 132.17}, "sites": [["Lu", "4e", 0, 0.1282, 0.25], ["Nb", "4e", 0, 0.6097, 0.25], ["O", "8f", 0.1651, 0.2881, 0.6631], ["O", "8f", 0.2499, 0.0324, 0.793]], "relaxed_in": "r²SCAN", "starting_structure": "a calculated one from the Materials Project"}, "ground_state": {"method": "r²SCAN", "program": "dft", "energy_above_hull_meV_per_atom": 0, "magnetic_order": "none"}, "notes_on_the_results": {"notes": ["The expansion isn't settled, since its modes vary too much over the zone: a set of wavevectors and a finer one give mean linear coefficients of 8.4 and 8.6 × 10⁻⁶/K, and differ by up to 6.7 in one direction. The numbers that follow may be far off, and aren't counted as results. The phonons are frozen waves at 4 special wavevectors, in supercells of up to 24 atoms, with the crystal pulled and pushed by up to 0.8%. As a check, a set that samples the zone more coarsely (3 special wavevectors, in supercells of up to 24 atoms) gives a mean coefficient of 8.4 × 10⁻⁶/K and a mean Grüneisen parameter of 1.48, both at 300 K. In one direction the two sets' coefficients differ by up to 6.7 × 10⁻⁶/K. Both sets were chosen from the lattice alone, since none of the learned potentials could guide the choice.", "At 300 K the mean linear coefficient is 8.6 × 10⁻⁶/K: 33.4 along a, 8.6 along b and 15.4 along c. The mean coefficient is 4.4 at 100 K, 7.3 at 200 K, 9.2 at 400 K and 9.6 at 500 K. By 700 K its length in one direction has changed by over 1.7%, beyond which this first-order theory isn't trusted. At face value, and if the crystal stays solid, it gives 9.9 at 700 K, 10.1 at 1000 K, 10.2 at 1300 K and an average of 9.7 from 300 to 1000 K, which isn't counted as a result. The modes and the stiffness are kept as at 0 K, so above 300 K a real crystal's coefficient usually rises further than these do.", "At 300 K the coefficient is the mean Grüneisen parameter, 1.51, times the heat capacity, 2.64 J/(K cm³), over three times the bulk modulus, 155.4 GPa by Reuss's bound, all at the volume that zero-point motion gives at 0 K. The first two multiply to the thermal pressure coefficient, by which the pressure rises at fixed volume: 4.00 MPa/K. The full quasi-harmonic approximation, which lets the crystal soften as it swells, gives 12.1 × 10⁻⁶/K, which differs by over 15%, and so isn't counted as a result. In our test on alkali halides it was 30 to 60% above measurement in PBEsol, and 10 to 25% in r²SCAN, while the first-order value was within 10% in both. Here the full approximation takes each frequency as a straight line in the strain. In our test on seven cubic crystals, a fifth to a third of its rise over the first-order value came from that simplification.", "The lowest third of the modes, at 136 cm⁻¹ on average and with 47% of their kinetic energy on Lu, have a Grüneisen parameter of 1.90, and add 4.5 × 10⁻⁶/K to the mean coefficient. For the middle third (319 cm⁻¹, 86% on O) those are 1.40 and 2.8, and for the highest (629 cm⁻¹, 91% on O) 0.97 and 1.2. In the coarser set of wavevectors the parameters differ from these by up to 0.12, and the frequencies by up to 5%. Modes with a negative Grüneisen parameter cancel under 1% of what the rest adds. In the coarser set that share is 0%.", "In so low a symmetry the expansion's principal directions needn't be the cell's axes. The three principal coefficients are −17.9, 8.6 and 35.1 × 10⁻⁶/K at 300 K. The lowest lies at 80° to a, 90° to b and 52° to c, and the highest at 10° to a, 90° to b and 38° to c. At that rate β changes by +2.00° for each 1000 K.", "Zero-point motion changes the static crystal's volume by +0.63%, and warming to 300 K by a further +0.48%, which makes 11.99 Å³ per atom. That takes the bulk modulus from the static crystal's 160.4 GPa to 148.5. The heat capacity at 300 K is 19.0 J/(K·mol of atoms) at constant volume, and 19.2 at constant pressure.", "The calculated modes' frequencies follow, in cm⁻¹ at the volume of 0 K, with each one's Grüneisen parameter under an even pressure in brackets. At the zone-boundary point q = (1, 0, 0) ≡ (0, 1, 0), which stands for 25.0% of the zone: 63 (4.76), 64 (1.73), 87 (1.71), 89 (0.40), 110 (2.48), 128 (2.28), 131 (3.70), 132 (2.17), 149 (−0.22), 151 (3.37), 167 (1.50), 181 (1.77), 185 (2.81), 212 (1.36), 261 (1.15), 265 (1.61), 284 (2.04), 298 (1.58), 314 (−0.14), 327 (0.80), 412 (1.31), 423 (1.14), 423 (1.85), 423 (1.12), 429 (1.41), 444 (1.58), 482 (1.55), 513 (1.34), 587 (0.46), 656 (0.84), 681 (0.70), 707 (0.76), 716 (0.44), 734 (0.51), 810 (0.59), 817 (0.61). At q = (1/2, 1/2, 0), which stands for 25.0% of the zone: 66 (3.42), 95 (1.88), 104 (1.18), 109 (1.56), 119 (1.13), 145 (1.82), 153 (1.97), 161 (2.47), 166 (2.83), 170 (2.38), 173 (2.10), 209 (0.14), 210 (1.73), 213 (1.90), 231 (0.51), 271 (2.18), 280 (0.99), 308 (1.40), 320 (1.76), 360 (1.17), 373 (1.49), 375 (1.34), 408 (1.84), 427 (0.77), 444 (1.56), 446 (1.35), 480 (1.25), 490 (1.44), 611 (0.60), 640 (0.81), 643 (0.69), 671 (0.52), 729 (0.63), 788 (0.45), 806 (0.58), 808 (0.54). At q = (1/2, 1/2, 1/2), which stands for 25.0% of the zone: 67 (1.06), 88 (2.43), 106 (2.04), 111 (1.53), 127 (1.81), 130 (1.90), 146 (1.49), 153 (2.30), 174 (0.85), 182 (2.56), 202 (2.17), 203 (0.89), 217 (0.98), 236 (2.21), 236 (0.16), 266 (1.66), 307 (1.73), 320 (1.75), 325 (1.54), 339 (1.27), 369 (1.08), 376 (1.07), 396 (1.53), 441 (1.13), 443 (1.35), 457 (1.59), 473 (1.45), 486 (1.54), 613 (0.60), 619 (0.63), 657 (0.72), 669 (0.60), 705 (0.55), 783 (0.47), 805 (0.56), 841 (0.61). At q = (1, 0, 1/2), which stands for 25.0% of the zone: 2 × 94 (1.74), 2 × 99 (1.74), 2 × 116 (1.62), 2 × 157 (1.94), 2 × 197 (1.40), 2 × 216 (1.76), 2 × 223 (1.59), 2 × 240 (1.23), 2 × 338 (1.60), 2 × 345 (1.89), 2 × 364 (1.43), 2 × 411 (1.17), 2 × 442 (1.53), 2 × 481 (1.29), 2 × 622 (0.57), 2 × 653 (0.64), 2 × 740 (0.54), 2 × 814 (0.56).", "In DFT the crystal has no imaginary mode at the wavevectors that were calculated for these numbers, at the volume that it has at rest. But in the learned potentials PET-MAD and PET-OMat, which relax the structure in place of DFT, the crystal has imaginary modes of 31i and 41i cm⁻¹ at rest or under a slight strain. None of the distortions that DFT tried, which a separate search in learned potentials chose and which were frozen in with nothing relaxed, lowers its energy by as much as 0.3 meV per atom. If it has a very soft mode after all, so few wavevectors miss what that adds. Left out are defects, melting and other changes of phase, and any anharmonicity beyond the modes' shift with strain.", "A separate calculation of its harmonic spectrum, by frozen waves, found no imaginary mode at its own wavevectors."]}, "run_times": {"this_property": ["The learned potential PET-MAD, relaxation, and quasi-harmonic phonons in supercells (12-atom unit cell): 4.6 min on 4 vCPUs (AMD EPYC).", "The learned potential PET-OMat, relaxation, and quasi-harmonic phonons in supercells (12-atom unit cell): 3.2 min on 4 vCPUs (AMD EPYC).", "The learned potential PET-MAD, search for soft phonons and shears in small supercells, with nothing relaxed (12-atom unit cell, 6 irreducible q-points): 38 s on 4 vCPUs (AMD EPYC).", "The learned potential PET-OMat, search for soft phonons and shears in small supercells, with nothing relaxed (12-atom unit cell, 6 irreducible q-points): 28 s on 4 vCPUs (AMD EPYC).", "r²SCAN single point, 79 runs: from 11 s (12 atoms, 288 k-points) to 19 s (24 atoms, 48 k-points) on 16 vCPUs (AMD EPYC), summing to 20 min.", "r²SCAN single point, 488 runs: from 12 s (12 atoms, 144 k-points) to 54 s (24 atoms, 40 k-points) on 4 vCPUs, summing to 4.3 h.", "Together these used 23 vCPU-hours."]}}